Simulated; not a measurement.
{"formula": "AgCl", "space_group": "Fm-3m", "property": "relaxed structure and ground state", "method": {"name": "LAK", "program": "VASP 6.6.1", "in_general": "The crystal is relaxed with density functional theory in VASP, a plane-wave PAW code, using LAK, a meta-GGA functional, with spin. DFT starts from a learned potential's guess (PET-MAD or PET-OMat) where that lies near the starting structure, and from the starting structure too where the guess goes far. A few collinear magnetic orders are tried wherever a moment survives, and the relaxation keeps the starting symmetry unless such an order lowers it. All this is at 0 K, for perfectly ordered crystals, without zero-point energy, spin–orbit coupling, a Hubbard U or long-range dispersion forces. VASP gives the energies, forces and stresses, and our own optimiser moves the atoms and the cell, with the stress corrected for the finite cutoff."}, "values": {"volume_Å3_per_atom": 22.92, "density_g_per_cm3": 5.19, "formation_energy_eV_per_atom": -0.897, "band_gap_eV": 1.86, "least_direct_gap_eV": 3.66, "magnetic_order": "none"}, "structure": {"cell": {"a": 5.681}, "sites": [["Ag", "4a", 0, 0, 0], ["Cl", "4b", 0.5, 0.5, 0.5]], "relaxed_in": "LAK", "starting_structure": "a measured one from the Crystallography Open Database", "before_relaxation": {"space_group": "Fm-3m", "cell": {"a": 5.546}, "sites": [["Ag", "4a", 0, 0, 0], ["Cl", "4b", 0.5, 0.5, 0.5]]}}, "measured": ["Measured at an unlisted temperature: a = 5.546 Å (Hull and Keen, Physical Review B, 1999; COD 9011666). The relaxed volume is 7.5% larger."], "notes_on_the_results": {"notes": ["Relaxed AgCl: space group Fm-3m, 2 atoms in the primitive cell, 22.92 Å³ per atom, 5.19 g/cm³", "Neighbours: Ag has 6 Cl at 2.84 Å [AgCl₆ octahedron]. Cl has 6 Ag at 2.84 Å.", "Formation energy: −0.897 eV per atom, from fcc Ag (space group Fm-3m) and Cl₂ molecules.", "Magnetism: no moments survive from a start with parallel spins.", "Band gap (LAK): 1.86 eV, indirect, from L to Γ. The least direct gap is 3.66 eV, at a point near k = (0.1, 0.1, 0). Here k is in the reciprocal axes of the conventional cell."]}, "run_times": {"this_calculation": ["VASP, LAK single point, 2 runs (2 atoms): 18 s (5×5×5 k-mesh, spin-polarised, light settings) and 26 s (432 k-points) on 4 vCPUs (AMD EPYC).", "The learned potential PET-OMat, finite-difference Hessian to precondition DFT's relaxation (2 atoms): 8 s on 4 vCPUs (AMD EPYC).", "VASP, LAK relaxation (2 atoms, 5×5×5 k-mesh, 4 steps): 49 s on 4 vCPUs (AMD EPYC).", "VASP, LAK single point with band energies (2 atoms, 6×6×6 k-mesh, bands at 109 k-points): 2.1 min on 4 vCPUs (AMD EPYC).", "Together these used 15 vCPU-minutes."]}}